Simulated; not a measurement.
{"formula": "ScZr2", "space_group": "Cmcm", "property": "phonon-limited electrical resistivity", "method": {"name": "Harmonic phonons and their coupling to the electrons by linear response in r²SCAN, without spin–orbit coupling, and then the Boltzmann equation, whose result our own script scales to the converged plasma energy", "program": "dft", "known_error": "In our tests it gave 0.35 to 1.6 times the measured resistivities of 37 compounds, and typically 0.85 times."}, "notes": ["The mesh of phonons stands for a supercell 11 Å wide. The electrons' smearing of 0.4 eV, with which the phonons were calculated, can hide a weak charge-density wave. For the sums over the Fermi surface, the phonons and their coupling were interpolated onto a much denser mesh.", "The resistivity that is given without an axis is the inverse of the conductivity's mean over directions, the mean free path is a mean too, and the plasma energy a root mean square.", "In our tests on 20 superconductors, λ in r²SCAN was typically 1.5 times the value inferred from experiment."], "caution": "Some of these results are doubtful; see the notes after them.", "structure": {"cell": {"a": 9.845, "b": 5.637, "c": 5.123}, "sites": [["Sc", "4c", 0, 0.1702, 0.25], ["Zr", "8g", 0.1685, 0.6657, 0.25]], "relaxed_in": "r²SCAN", "starting_structure": "a calculated one from the Open Quantum Materials Database"}, "values": {"resistivity_300K_microohm_cm": 53, "resistivity_by_axis_300K_microohm_cm": {"a": 50, "b": 53, "c": 56}, "resistivity_rise_300K_percent_per_K": 0.36, "resistivity_77K_microohm_cm": 8.4, "resistivity_of_8nm_wire_along_best_of_three_axes_300K_microohm_cm": 71, "current_weighted_mean_free_path_300K_nm": 3.9, "drude_lifetime_300K_fs": 9.7, "electronic_thermal_conductivity_by_wiedemann_franz_300K_W_per_m_K": 14, "plasma_energy_eV": 3.1, "plasma_energy_by_axis_eV": {"a": 3.1, "b": 3.1, "c": 3.0}, "root_mean_square_fermi_speed_1e6_m_per_s": 0.33, "states_of_both_spins_at_fermi_level_per_eV_per_atom": 0.8, "electron_phonon_coupling_lambda": 0.43, "transport_electron_phonon_coupling": 0.45, "phonon_energy_below_which_half_of_the_transport_coupling_lies_meV": 17, "phonon_energy_below_which_half_of_the_resistivity_at_77K_lies_meV": 15}, "ground_state": {"method": "r²SCAN", "program": "dft", "energy_above_hull_meV_per_atom": 8, "magnetic_order": "none"}, "notes_on_the_results": {"notes": ["In μΩ cm, the resistivity is 1207 times the transport coupling, λ_tr, over the square of the plasma energy in eV, times 0.96 for how fully 300 K excites the phonons, and times 0.97 for the rest: the current favours the states that scatter least, and the bands change within kT of the Fermi level. The rise with temperature and the value at 77 K are by Ziman's formula, which at 77 K lay 10 to 80% above the full Boltzmann equation in our tests.", "The wire is a square one along a, the best of three directions at right angles, whose walls scatter every electron diffusely. Wires in other directions may differ: in our two tests on cubic metals, they gave up to 7% more in NiAl, and about twice as much in ReO₃.", "The mean free path isn't scaled to the converged plasma energy, and its convergence with the mesh for the Fermi surface wasn't checked. With an eighth of the points on the mesh for the Fermi surface, the resistivity comes out within 1%, and the wire's differs by under 1%. The full mesh's density of states is within 3% of the converged one. The phonons' own mesh wasn't refined. At q = (0.5, 0.5, 0) and q = (0.5, 0.5, 0.5) in the reciprocal axes of the cell that is given, where a distortion would double the primitive cell, the phonons are merely interpolated, so an instability there could be missed."]}, "run_times": {"this_property": ["r²SCAN single point, 2 runs (6 atoms): 5 s (72 k-points) and 19 s (640 k-points) on 4 vCPUs (Intel Xeon).", "r²SCAN relaxation (6 atoms, 256 k-points, 2 steps): 12 s on 4 vCPUs (Intel Xeon).", "r²SCAN DFPT electron–phonon coupling with its ground state, Boltzmann resistivity and Eliashberg equations (6 atoms, 216 k-points, 8-point q-mesh, 4,096-point fine k- and q-mesh): 39 min on 16 vCPUs (Intel Xeon).", "Together these used 10 vCPU-hours."]}}